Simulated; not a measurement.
{"formula": "In2Te2Se", "space_group": "I4_1md", "property": "shifts of the vibrations at Γ with pressure", "method": {"name": "harmonic modes at Γ, from force constants by displacements in r²SCAN+rVV10, in cells with 2% less and more volume, with the shape and atoms relaxed", "program": "The DFT code, with our own scripts for the modes and their slopes", "known_error": "In our tests on 14 insulators without moments, half of 62 measured slopes, all under 10 cm⁻¹ per GPa, were met within 0.4, and nine in ten within 1.1."}, "notes": ["A Grüneisen parameter is −d ln ν/d ln V, and a slope is that times the frequency over the bulk modulus, both at zero pressure and 0 K.", "Under 50 cm⁻¹ neither a Grüneisen parameter nor a slope counts as a value, since a small error in the forces can change them much.", "In our tests, two codes' Grüneisen parameters differed by up to 0.15 for lines above 170 cm⁻¹, and mostly by up to 0.4 for those from 90 to 150, and none under 90 was compared. For a line near 90 cm⁻¹ that pressure softens fast, they were −5.9 and −4.4.", "Polar modes are taken at their transverse frequencies.", "Wavevectors q are in the reciprocal axes of the conventional cell.", "The values leave out spin–orbit coupling.", "The remaining notes are on the crystal's structure and ground state.", "The gap in r²SCAN+rVV10 is typically 20 to 30% too narrow, by our tests.", "With spin–orbit coupling a gap in r²SCAN+rVV10 is usually too narrow, so it needn't be nearer the real one than the gap without."], "caution": "Some of these results are doubtful; see the notes after them.", "values": {"highest_mode_slope_cm-1_per_GPa": 6.1, "highest_mode_gruneisen_parameter": 0.42, "least_gruneisen_parameter_of_modes_from_50_cm-1": -0.6, "modes": [{"frequency_cm-1": 26, "symmetry": "B2", "allowed_in": "Raman", "gruneisen_parameter": null, "slope_cm-1_per_GPa": null, "kinetic_energy_and_motion": "Te 56%, In 44%"}, {"frequency_cm-1": 30, "symmetry": "E", "allowed_in": "Raman and infrared", "gruneisen_parameter": null, "slope_cm-1_per_GPa": null, "kinetic_energy_and_motion": "Se 55%, In 25%, Te 21%"}, {"frequency_cm-1": 37, "symmetry": "E", "allowed_in": "Raman and infrared", "gruneisen_parameter": null, "slope_cm-1_per_GPa": null, "kinetic_energy_and_motion": "In 39%, Se 34%, Te 27%"}, {"frequency_cm-1": 52, "symmetry": "E", "allowed_in": "Raman and infrared", "gruneisen_parameter": -0.1, "slope_cm-1_per_GPa": -0.5, "kinetic_energy_and_motion": "Te 54%, In 28%, Se 19%"}, {"frequency_cm-1": 52, "symmetry": "A2", "allowed_in": "neither Raman nor infrared", "gruneisen_parameter": -0.6, "slope_cm-1_per_GPa": -2.0, "kinetic_energy_and_motion": "In 53%, Te 47%"}, {"frequency_cm-1": 52, "symmetry": "B1", "allowed_in": "Raman", "gruneisen_parameter": 0.0, "slope_cm-1_per_GPa": 0.1, "kinetic_energy_and_motion": "In 39%, Se 33%, Te 28%"}, {"frequency_cm-1": 83, "symmetry": "A1", "allowed_in": "Raman and infrared", "gruneisen_parameter": 0.1, "slope_cm-1_per_GPa": 0.5, "kinetic_energy_and_motion": "In 48%, Te 33%, Se 19%"}, {"frequency_cm-1": 110, "symmetry": "B1", "allowed_in": "Raman", "gruneisen_parameter": 0.2, "slope_cm-1_per_GPa": 1.1, "kinetic_energy_and_motion": "Te 57%, In 34%"}, {"frequency_cm-1": 124, "symmetry": "B2", "allowed_in": "Raman", "gruneisen_parameter": 0.8, "slope_cm-1_per_GPa": 5.9, "kinetic_energy_and_motion": "In 56%, Te 44%"}, {"frequency_cm-1": 129, "symmetry": "A2", "allowed_in": "neither Raman nor infrared", "gruneisen_parameter": 1.1, "slope_cm-1_per_GPa": 8.7, "kinetic_energy_and_motion": "Te 53%, In 47%"}, {"frequency_cm-1": 129, "symmetry": "E", "allowed_in": "Raman and infrared", "gruneisen_parameter": 0.6, "slope_cm-1_per_GPa": 4.8, "kinetic_energy_and_motion": "Te 54%, In 40%"}, {"frequency_cm-1": 136, "symmetry": "A1", "allowed_in": "Raman and infrared", "gruneisen_parameter": 0.5, "slope_cm-1_per_GPa": 4.1, "kinetic_energy_and_motion": "Te 56%, Se 36%"}, {"frequency_cm-1": 149, "symmetry": "E", "allowed_in": "Raman and infrared", "gruneisen_parameter": 0.6, "slope_cm-1_per_GPa": 5.7, "kinetic_energy_and_motion": "Te 60%, In 30%"}, {"frequency_cm-1": 149, "symmetry": "B1", "allowed_in": "Raman", "gruneisen_parameter": 0.6, "slope_cm-1_per_GPa": 5.8, "kinetic_energy_and_motion": "Te 74%, Se 24%"}, {"frequency_cm-1": 156, "symmetry": "A1", "allowed_in": "Raman and infrared", "gruneisen_parameter": 0.5, "slope_cm-1_per_GPa": 5.4, "kinetic_energy_and_motion": "Te 59%, In 39%"}, {"frequency_cm-1": 164, "symmetry": "E", "allowed_in": "Raman and infrared", "gruneisen_parameter": 0.7, "slope_cm-1_per_GPa": 6.8, "kinetic_energy_and_motion": "In 59%, Te 38%"}, {"frequency_cm-1": 170, "symmetry": "B1", "allowed_in": "Raman", "gruneisen_parameter": 0.59, "slope_cm-1_per_GPa": 6.4, "kinetic_energy_and_motion": "In 67%, Te 32%"}, {"frequency_cm-1": 219, "symmetry": "B1", "allowed_in": "Raman", "gruneisen_parameter": 0.48, "slope_cm-1_per_GPa": 6.7, "kinetic_energy_and_motion": "In 57%, Se 34%; stretches In–Se"}, {"frequency_cm-1": 224, "symmetry": "E", "allowed_in": "Raman and infrared", "gruneisen_parameter": 0.22, "slope_cm-1_per_GPa": 3.2, "kinetic_energy_and_motion": "Se 58%, In 40%; stretches In–Se"}, {"frequency_cm-1": 225, "symmetry": "A1", "allowed_in": "Raman and infrared", "gruneisen_parameter": 0.42, "slope_cm-1_per_GPa": 6.1, "kinetic_energy_and_motion": "In 64%, Se 30%; stretches In–Se"}], "bulk_modulus_GPa": 16, "percent_change_of_axes_for_1_percent_of_volume": {"a": 0.24, "c": 0.52}}, "structure": {"cell": {"a": 7.917, "c": 12.769}, "sites": [["In", "8b", 0, 0.2413, 0], ["Te", "8b", 0, 0.2371, 0.2191], ["Se", "4a", 0, 0, 0.6315]], "relaxed_in": "r²SCAN+rVV10", "starting_structure": "a calculated one from the Alexandria database"}, "ground_state": {"method": "r²SCAN+rVV10", "program": "dft", "energy_above_hull_meV_per_atom": 83, "magnetic_order": "none"}, "notes_on_the_results": {"notes": ["Its harmonic spectrum, by frozen waves, has a mode of 10i cm⁻¹ at q = (1/2, 0, 1/2), so the crystal may distort at 0 K, and all of this is for the undistorted structure."]}, "run_times": {"this_property": ["r²SCAN+rVV10 relaxation in a fixed cell, 5 runs (10 atoms, 5×5×5 k-mesh): from 9 s (1 step) to 29 s (5 steps) on 16 vCPUs (AMD EPYC), summing to 88 s.", "r²SCAN+rVV10 finite-difference Γ-point phonons with their ground state, 4 runs (10 atoms): from 2.3 min to 6.3 min (both of those: 245 k-points) on 16 vCPUs, summing to 17 min.", "Together these used 4.9 vCPU-hours."]}}